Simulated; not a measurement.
{"formula": "Hf2Zr3TiN6", "space_group": "C2/m", "property": "relaxed structure and formation energy", "method": {"name": "r²SCAN", "program": "dft", "known_error": "On compounds other than oxides and halides in our tests, it missed measured formation enthalpies by 0.06 eV per atom and volumes by 1.6% on average. Its competing phases and elements may have used any of our builds. Put on one zero, their energies agreed within 0.13 meV per atom in nine of ten, but about one magnetic run in fifty ended in another state."}, "notes": ["A learned potential took the relaxation's first steps, and DFT finished it. No distortion of lower symmetry was looked for, except any that an order of spins or orbitals brings, so the crystal may be unstable against one.", "The values with spin–orbit coupling rest on a further run, with no atom moved. All the others leave it out.", "The hull is built from a list of measured and predicted phases of these elements, in the same method. Most of those were relaxed by a learned potential and then loosely by DFT, which in a few left the potential's cell as it was.", "In our tests the cohesive energies of 22 transition metals missed by 0.4 eV per atom on average, and a compound carries its elements' errors in proportion.", "The states at the Fermi level are averaged over about 0.1 eV.", "A label such as Zr1 counts that element's sites, in the structure's order.", "Our list of phases has no other structure of this formula, so none was compared.", "This is the lowest state found from eight collinear starts."], "structure": {"cell": {"a": 5.522, "b": 9.568, "c": 5.546, "beta": 109.34}, "sites": [["Hf", "4g", 0, 0.1661, 0], ["Zr", "2c", 0, 0, 0.5], ["Zr", "4h", 0, 0.3359, 0.5], ["Ti", "2b", 0, 0.5, 0], ["N", "4i", 0.2479, 0, 0.2388], ["N", "8j", 0.2451, 0.3342, 0.2384]], "relaxed_in": "r²SCAN", "before_relaxation": {"source": "a calculated one from the Alexandria database", "space_group": "C2/m", "cell": {"a": 5.538, "b": 9.628, "c": 5.574, "beta": 109.27}, "sites": [["Hf", "4g", 0, 0.1664, 0], ["Zr", "2c", 0, 0, 0.5], ["Zr", "4h", 0, 0.3358, 0.5], ["Ti", "2b", 0, 0.5, 0], ["N", "4i", 0.2475, 0, 0.2364], ["N", "8j", 0.2443, 0.3338, 0.2364]]}}, "values": {"formation_energy_eV_per_atom": -1.906, "energy_above_hull_meV_per_atom": 57, "cohesive_energy_eV_per_atom": 7.17, "band_gap_eV": 0.0, "states_at_fermi_level_per_eV_per_atom": 0.34, "unenhanced_sommerfeld_coefficient_mJ_per_K2_per_mol_of_atoms": 0.81, "density_g_per_cm3": 9.16, "volume_Å3_per_atom": 11.52, "magnetic_order": "none", "formation_energy_with_spin_orbit_eV_per_atom": -1.904, "band_gap_with_spin_orbit_eV": 0.0, "states_at_fermi_level_with_spin_orbit_per_eV_per_atom": 0.34, "dimensions_of_bonding": 3, "is_polar": false, "nearest_neighbours_Å": {"Ti–N": 2.22, "Hf–N": 2.23, "Zr–N": 2.27}, "neighbours": {"Hf": "6 N at 2.23 Å, 3 Hf (1 at 3.18 and 2 at 3.19 Å), 3 Ti at 3.19 Å and 6 Zr (4 at 3.20 and 2 at 3.21 Å) [HfN₆ octahedron]", "Zr1": "6 N (4 at 2.29 and 2 at 2.30 Å), 6 Zr (4 at 3.18 and 2 at 3.21 Å), 4 Hf at 3.20 Å and 2 Ti at 3.20 Å [ZrN₆ octahedron]", "Zr2": "6 N (2 at 2.27, 2 at 2.29 and 2 at 2.32 Å), 6 Zr (1 at 3.14, 2 at 3.18 and 3 at 3.21 Å), 2 Ti at 3.19 Å and 4 Hf (2 at 3.20 and 2 at 3.21 Å) [ZrN₆ octahedron]", "Ti": "6 N at 2.22 Å, 6 Hf at 3.19 Å and 6 Zr (4 at 3.19 and 2 at 3.20 Å) [TiN₆ octahedron]", "N1": "1 Ti at 2.22 Å, 2 Hf at 2.23 Å and 3 Zr (2 at 2.27 and 1 at 2.30 Å)", "N2": "1 Ti at 2.22 Å, 2 Hf at 2.23 Å and 3 Zr (2 at 2.29 and 1 at 2.32 Å)"}, "lowest_mixture_of_other_formulas": [{"formula": "HfZrN2", "space_group": "P6_3/mmc", "share_of_atoms": 0.667, "formation_energy_eV_per_atom": -1.97, "structure_is_from": "Alexandria"}, {"formula": "TiN", "space_group": "Fm-3m", "share_of_atoms": 0.167, "formation_energy_eV_per_atom": -1.943, "structure_is_from": "the Materials Project"}, {"formula": "ZrN", "space_group": "P6_3/mmc", "share_of_atoms": 0.167, "formation_energy_eV_per_atom": -1.953, "structure_is_from": "our own calculations"}], "energy_above_that_mixture_meV_per_atom": 57}, "notes_on_the_results": {"notes": ["Through its 6 N, Hf shares edges with 3 Hf, 6 Zr and 3 Ti, and corners with 6 Zr. Through its 6 N, each Zr shares edges with 4 Hf, 6 Zr and 2 Ti, and corners with 4 Hf and 2 Ti. Through its 6 N, Ti shares edges with 6 Hf and 6 Zr, and corners with 6 Zr.", "The formation energy is relative to hcp Hf, ω-Zr (lower in r²SCAN than its usual form), ω-Ti (lower in r²SCAN than its usual form) and N₂ molecules.", "The ZrN in the mixture lies 16 meV per atom below a measured form, which is in space group Fm-3m (COD 1538058)."]}, "run_times": {"relaxation_and_ground_state": ["The learned potential PET-MAD, first guess at the structure, which DFT may not use (12 atoms): 23 s on 4 vCPUs (AMD EPYC).", "r²SCAN single point, 5 runs (12 atoms): from 17 s (4×4×4 k-mesh, spin-polarised) to 19 s (294 k-points, light settings) on 4 vCPUs (AMD EPYC), summing to 90 s.", "r²SCAN single point, 13 runs: from 8 s (12 atoms, 252 k-points, spin-polarised, light settings) to 42 s (24 atoms, 147 k-points, spin-polarised, light settings) on 16 vCPUs (AMD EPYC), summing to 5.4 min.", "r²SCAN relaxation, 2 runs (12 atoms): 13 s (256 k-points, 5 steps) and 21 s (9×9×9 k-mesh, 4 steps) on 16 vCPUs (AMD EPYC).", "r²SCAN single point with band energies (12 atoms, 288 k-points, bands at 452 k-points): 23 s on 16 vCPUs (AMD EPYC).", "r²SCAN single point with density of states (12 atoms, 135 k-points, 1,080-point k-mesh for the density of states): 14 s on 16 vCPUs (AMD EPYC).", "r²SCAN+SOC single point with density of states (12 atoms, 135 k-points, 1,080-point k-mesh for the density of states): 44 s on 16 vCPUs (AMD EPYC).", "Together these used 2.1 vCPU-hours."]}}